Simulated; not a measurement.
{"formula": "Sc8NSe3S3", "space_group": "R-3m", "property": "Bader charges", "method": {"name": "r²SCAN, with Bader's analysis of the density", "program": "our DFT code", "known_error": "In our tests on over 100 crystals, our DFT code's and VASP's mean charges of an element differed by 0.01 e in the median, and by about 0.3 e at most, in perchlorates, where our DFT code's match a calculation with all the electrons."}, "notes": ["Sites are numbered by element in the order of the structure's list, and are given only where an element's atoms differ by 0.05 e or more.", "A Bader charge is not an oxidation state: in a salt it's usually smaller, and in an alloy it also counts how the atoms share the space.", "Our own script averages the atoms' charges, and gives any maximum of the density on a bond between two like atoms of a non-metal or metalloid to those atoms.", "Electrons between the atoms, as in an electride, count as an atom's unless the density has a maximum there."], "values": {"mean_charges_e": {"Sc": 1.54, "N": -2.13, "Se": -1.57, "S": -1.81}, "charges_of_unlike_sites_e": {"Sc1": 1.64, "Sc2": 1.5}, "mean_basin_volumes_Å3": {"Sc": 12.5, "N": 16.2, "Se": 30.3, "S": 26.7}}, "structure": {"cell": {"a": 7.339, "c": 18.493}, "sites": [["Sc", "6c", 0, 0, 0.2604], ["Sc", "18h", 0.1485, 0.8515, 0.0682], ["N", "3a", 0, 0, 0], ["Se", "9d", 0.5, 0, 0.5], ["S", "9e", 0.5, 0, 0]], "relaxed_in": "r²SCAN", "starting_structure": "a calculated one from the Alexandria database"}, "ground_state": {"method": "r²SCAN", "program": "our DFT code", "energy_above_hull_meV_per_atom": 95, "magnetic_order": "none"}, "run_times": {"this_property": ["Our DFT code, r²SCAN single point with Bader charges (15 atoms, 7×7×7 k-mesh): 7 s on 16 vCPUs (AMD EPYC)."]}}